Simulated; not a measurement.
{"material": "amorphous SiO₂/largely crystalline HfO₂ with an oxide layer of 50% La and 50% Sm", "family": "dipole layers between amorphous silica and largely crystalline hafnia", "design": {"dopant": "La", "codopant": "Sm", "share": 50}, "added_cations_1e14_per_cm2": {"La": 3.63, "Sm": 3.63}, "method": "Learned potentials made this structure. NEP89 quenched the two films, and PET-MAD relaxed them, and then, with every mass set to 25 u, melted the middle of the stack at 5000 K, held it at 3200 K for 4.5 ps, cooled it to 1400 K in 9 ps and then to 100 K, and relaxed it. r²SCAN in our DFT code at 500 eV (PAW, Γ point, dipole correction) then relaxed it for up to 12 steps, towards 0.12 eV/Å. Atoms tagged 0 stayed where the potentials put them, and those tagged 2 moved as one body. The undoped stacks' and crystalline oxides' values were calculated beforehand in our DFT code, with the same PAW files. A threshold shift is the vacuum step of a blank, which is the same stack with a layer of HfO₂, less this stack's. The learned potential is poor for open 4f shells, so it melted Y in place of Sm, and only the DFT relaxation tells the two apart. There Sm is trivalent, with its 4f electrons held in the core, so their levels are left out of the gap.", "check_against_measurements": "This method missed its check: for six elements, differences between mean shifts were 0.32 V off, where 0.25 was allowed and predicting no change gives 0.44. That supports a large change's direction, and not its size. The other quantities are unchecked. No measured shift was compared for Sm.", "limits": "There is no silicon channel, gate metal or fixed charge, and the layer was put at the interface by hand. The potentials have no explicit long-range electrostatics. PET-MAD's energies favour large dipoles more than r²SCAN's do, so it probably exaggerates differences between layers. The slab's free faces can set its gap. The melt's height is fixed by an assumed volume for each oxide, which the added thickness mostly repeats.", "note": "This is one small glass. Its step scatters from glass to glass by 0.6 to 1.2 V, depending on the layer, so only the mean of many is a prediction. A state's shares are as our DFT code divides it among the atoms, and another division would give other shares.", "caution": "Some of these results are doubtful; see the notes after them.", "zero_of_the_shifts": "The blank only adds HfO₂ to HfO₂, which should shift nothing, yet its vacuum step lies 0.26 ± 0.05 V from that of the stack with no layer, for an unknown cause. So the zero of these shifts is unsure by about that much, and those from the blank were mostly more negative than the measured ones.", "threshold_shift_of_all_cells_V": {"mean": -0.546, "standard_error": 0.072, "cells": 128, "mean_from_the_stack_with_no_layer": -0.282}, "r2SCAN": {"vacuum_step_hafnia_less_silica_eV": -1.241, "slab_gap_eV": 4.103, "highest_filled_state_shares": {"O": 0.95, "Si": 0.0, "Hf": 0.04, "Sm": 0.01, "La": 0.0}, "lowest_empty_state_shares": {"O": 0.4, "Si": 0.0, "Hf": 0.6, "Sm": 0.0, "La": 0.0}, "threshold_shift_V": -0.614, "largest_force_left_eV_per_angstrom": 0.537, "dopants": {"La": {"effective_coordination_number": 5.66, "oxygen_bond_angstrom": 2.448, "share_of_its_oxygens_on_Si": 0.56, "share_of_its_oxygens_on_Hf": 0.44}, "Sm": {"effective_coordination_number": 6.23, "oxygen_bond_angstrom": 2.383, "share_of_its_oxygens_on_Si": 0.41, "share_of_its_oxygens_on_Hf": 0.55}}, "Si_O_Si_bridges": 42, "oxygens_on_one_Si": 12, "O_O_bonds": 0}, "structure_from_the_learned_potentials": {"cell_angstrom": [10.5, 10.5, 29.0], "elements": "O O O O O O O O O O Si O O Si O Si O Si Si Si O O Si O Si Si O O O O O O O O O Si Si Si Si O O O O Si Si Si Si O O O O O O Si O Si Si Si O Si Si O O O Si O O O O O O O Hf O O Hf O O O Hf Hf O Hf O Hf Hf Hf Hf O Hf O O Hf O O O Hf Hf Hf O O O O O O O O O O O O Hf Hf O Hf Hf O O O Hf O O Hf O O O O O Hf O O O O O O Hf O O Hf O O O O Hf O Sm Sm O La O La O Sm O O La O O La O O O Sm O", "tags": "00000010100110011001011100111000000101111111001101010010101110101011111111121122221111221121212211222221111222121122121111112121212212212211222211111111111111111111", "positions_angstrom": [[5.554, 1.892, 5.989], [6.562, 4.452, 5.48], [10.26, 9.547, 7.426], [0.335, 1.472, 8.545], [4.855, 10.169, 7.353], [3.696, 0.195, 5.012], [0.363, 4.05, 9.509], [0.95, 10.071, 5.099], [1.054, 8.323, 12.24], [6.982, 8.707, 7.454], [5.445, 3.518, 6.283], [8.131, 1.044, 15.306], [4.563, 0.868, 11.24], [2.313, 3.588, 5.916], [0.058, 5.784, 7.692], [3.52, 7.219, 9.444], [4.173, 7.644, 14.239], [0.138, 5.9, 6.077], [1.889, 1.726, 8.148], [5.258, 8.789, 13.781], [4.656, 7.613, 8.258], [2.379, 6.124, 8.931], [7.502, 2.562, 15.464], [8.164, 3.798, 9.288], [2.177, 0.62, 5.473], [10.296, 10.442, 8.755], [6.095, 5.898, 12.601], [2.793, 8.558, 10.017], [9.44, 2.128, 10.974], [8.821, 9.131, 5.396], [3.919, 3.954, 5.825], [5.776, 3.847, 7.873], [0.394, 7.495, 5.727], [2.238, 0.575, 7.081], [6.264, 9.827, 5.213], [5.741, 10.263, 11.13], [7.304, 8.705, 5.841], [3.051, 1.297, 11.043], [0.816, 5.609, 9.115], [9.481, 4.536, 11.606], [8.808, 0.134, 9.416], [6.261, 5.359, 9.978], [4.275, 6.697, 10.752], [2.944, 4.074, 12.425], [7.601, 5.665, 5.923], [6.919, 4.729, 8.677], [8.637, 0.658, 10.943], [5.577, 9.066, 12.193], [7.612, 5.646, 7.545], [4.274, 4.266, 11.515], [9.173, 5.46, 5.476], [2.076, 0.106, 11.606], [2.057, 3.175, 7.464], [10.387, 9.056, 5.883], [0.541, 9.594, 9.871], [5.102, 0.3, 5.869], [5.29, 5.553, 11.282], [5.566, 8.991, 8.219], [1.641, 4.906, 11.917], [1.594, 9.103, 10.985], [9.448, 3.63, 10.255], [7.103, 7.134, 5.386], [2.497, 2.467, 12.073], [1.957, 2.213, 5.05], [0.185, 5.634, 11.873], [1.336, 4.87, 5.566], [5.798, 9.544, 9.696], [6.665, 8.519, 14.569], [3.121, 4.317, 13.974], [0.225, 6.445, 10.412], [2.782, 1.633, 9.494], [7.073, 0.67, 11.302], [8.382, 2.709, 18.623], [1.328, 1.755, 20.302], [8.318, 9.713, 20.229], [1.371, 7.24, 22.455], [8.448, 6.515, 15.866], [9.872, 3.966, 19.108], [8.371, 5.874, 23.931], [10.121, 4.575, 23.56], [4.873, 1.991, 22.458], [4.873, 5.872, 23.927], [1.226, 3.01, 18.499], [6.755, 1.423, 18.261], [3.158, 0.693, 19.846], [8.479, 7.899, 17.396], [6.619, 9.824, 23.557], [6.624, 4.578, 23.558], [1.709, 4.626, 19.571], [6.664, 0.229, 19.875], [6.62, 8.351, 22.165], [4.611, 4.735, 19.426], [1.37, 1.989, 22.459], [3.155, 7.235, 18.292], [1.37, 8.68, 23.98], [8.369, 0.622, 23.935], [10.257, 5.81, 19.814], [10.094, 0.097, 19.842], [10.119, 9.826, 23.558], [3.122, 3.101, 22.174], [10.121, 3.101, 22.172], [8.368, 8.681, 23.977], [4.874, 3.431, 23.984], [7.714, 3.773, 14.407], [1.308, 7.079, 20.305], [4.943, 7.128, 20.311], [10.266, 6.193, 13.33], [4.868, 0.622, 23.93], [10.121, 8.351, 22.168], [3.121, 8.352, 22.168], [6.592, 6.843, 18.114], [8.37, 7.239, 22.453], [3.148, 5.974, 19.888], [1.251, 4.079, 16.806], [4.87, 7.24, 22.453], [3.122, 4.575, 23.56], [1.634, 9.774, 19.557], [1.372, 5.87, 23.928], [5.97, 2.258, 15.923], [6.492, 5.758, 19.809], [10.141, 1.44, 18.113], [4.909, 1.719, 20.351], [1.25, 8.369, 17.997], [10.224, 6.774, 18.04], [8.372, 3.432, 23.985], [7.0, 4.052, 18.974], [10.118, 5.822, 21.972], [4.339, 9.269, 16.813], [8.371, 1.989, 22.46], [6.888, 9.277, 17.85], [1.37, 3.429, 23.988], [3.114, 0.573, 21.973], [3.066, 2.062, 18.297], [3.121, 5.824, 21.974], [10.117, 0.573, 21.975], [5.05, 8.267, 18.327], [4.871, 8.68, 23.981], [6.618, 0.574, 21.974], [10.223, 0.458, 16.071], [9.144, 9.182, 15.921], [1.368, 0.621, 23.932], [6.623, 5.823, 21.97], [6.624, 3.102, 22.171], [3.12, 9.827, 23.558], [9.896, 9.188, 18.358], [0.442, 1.335, 12.977], [6.222, 10.441, 16.025], [1.628, 7.602, 16.091], [9.58, 8.446, 13.698], [8.437, 3.216, 16.673], [9.873, 4.618, 15.378], [8.39, 6.549, 20.229], [5.115, 3.148, 17.95], [0.064, 2.152, 14.909], [1.423, 10.117, 16.849], [6.337, 5.831, 14.845], [4.646, 10.206, 14.345], [9.402, 10.419, 12.162], [2.874, 5.608, 15.853], [0.648, 10.165, 14.347], [8.443, 1.691, 20.349], [4.792, 9.79, 19.605], [2.719, 9.289, 15.201], [4.878, 4.9, 16.491]]}, "structure_after_r2SCAN": {"cell_angstrom": [10.5, 10.5, 29.0], "elements": "O O O O O O O O O O Si O O Si O Si O Si Si Si O O Si O Si Si O O O O O O O O O Si Si Si Si O O O O Si Si Si Si O O O O O O Si O Si Si Si O Si Si O O O Si O O O O O O O Hf O O Hf O O O Hf Hf O Hf O Hf Hf Hf Hf O Hf O O Hf O O O Hf Hf Hf O O O O O O O O O O O O Hf Hf O Hf Hf O O O Hf O O Hf O O O O O Hf O O O O O O Hf O O Hf O O O O Hf O Sm Sm O La O La O Sm O O La O O La O O O Sm O", "tags": "00000010100110011001011100111000000101111111001101010010101110101011111111121122221111221121212211222221111222121122121111112121212212212211222211111111111111111111", "positions_angstrom": [[5.554, 1.892, 5.989], [6.562, 4.452, 5.48], [10.26, 9.547, 7.426], [0.335, 1.472, 8.545], [4.855, 10.169, 7.353], [3.696, 0.195, 5.012], [0.379, 4.079, 9.462], [0.95, 10.071, 5.099], [1.315, 8.36, 12.181], [6.982, 8.707, 7.454], [5.445, 3.518, 6.283], [9.006, 1.486, 14.664], [4.634, 0.921, 11.24], [2.313, 3.588, 5.916], [0.058, 5.784, 7.692], [3.541, 7.246, 9.442], [4.831, 7.957, 14.215], [0.138, 5.9, 6.077], [1.889, 1.726, 8.148], [5.955, 8.966, 13.606], [4.656, 7.613, 8.258], [2.418, 6.138, 8.929], [8.364, 2.921, 15.1], [8.15, 3.777, 9.244], [2.177, 0.62, 5.473], [10.296, 10.442, 8.755], [6.169, 5.957, 12.588], [2.889, 8.647, 9.931], [9.501, 2.199, 10.931], [8.821, 9.131, 5.396], [3.919, 3.954, 5.825], [5.776, 3.847, 7.873], [0.394, 7.495, 5.727], [2.238, 0.575, 7.081], [6.264, 9.827, 5.213], [5.873, 10.391, 11.043], [7.304, 8.705, 5.841], [3.125, 1.384, 11.019], [0.85, 5.634, 9.088], [9.424, 4.671, 11.466], [8.832, 0.131, 9.432], [6.266, 5.392, 9.968], [4.293, 6.76, 10.773], [2.894, 4.193, 12.387], [7.601, 5.665, 5.923], [6.919, 4.729, 8.677], [8.732, 0.715, 10.944], [5.895, 9.105, 12.011], [7.612, 5.646, 7.545], [4.294, 4.379, 11.606], [9.173, 5.46, 5.476], [2.152, 0.198, 11.546], [2.057, 3.175, 7.464], [10.387, 9.056, 5.883], [0.605, 9.611, 9.837], [5.102, 0.3, 5.869], [5.331, 5.625, 11.287], [5.566, 8.991, 8.219], [1.582, 4.896, 11.753], [1.719, 9.205, 10.92], [9.455, 3.678, 10.187], [7.103, 7.134, 5.386], [2.597, 2.559, 12.06], [1.957, 2.213, 5.05], [0.164, 5.709, 11.751], [1.336, 4.87, 5.566], [5.861, 9.671, 9.619], [7.424, 8.574, 14.174], [2.827, 4.56, 13.928], [0.244, 6.536, 10.322], [2.831, 1.704, 9.469], [7.16, 0.847, 11.253], [9.241, 3.144, 18.374], [2.203, 2.194, 20.085], [9.264, 10.137, 19.986], [2.259, 7.681, 22.202], [9.379, 6.998, 15.803], [10.708, 4.486, 18.678], [9.259, 6.315, 23.678], [11.009, 5.016, 23.307], [5.761, 2.432, 22.206], [5.761, 6.312, 23.675], [2.103, 3.459, 18.296], [7.676, 1.794, 17.968], [4.042, 1.13, 19.615], [9.274, 8.286, 17.36], [7.507, 10.264, 23.304], [7.512, 5.019, 23.305], [2.504, 4.999, 19.531], [7.56, 0.607, 19.608], [7.508, 8.792, 21.913], [5.461, 5.166, 19.122], [2.258, 2.43, 22.207], [4.0, 7.599, 18.039], [2.258, 9.121, 23.728], [9.257, 1.062, 23.682], [11.138, 6.22, 19.595], [11.01, 0.568, 19.624], [11.007, 10.266, 23.306], [4.01, 3.541, 21.921], [11.009, 3.542, 21.919], [9.256, 9.121, 23.725], [5.762, 3.872, 23.732], [8.676, 4.131, 14.091], [2.197, 7.524, 20.044], [5.778, 7.533, 20.077], [10.334, 6.312, 13.196], [5.756, 1.062, 23.677], [11.009, 8.791, 21.915], [4.009, 8.793, 21.915], [7.377, 7.247, 17.856], [9.258, 7.68, 22.2], [3.995, 6.346, 19.645], [2.278, 4.671, 16.735], [5.758, 7.68, 22.201], [4.01, 5.016, 23.308], [2.488, 10.212, 19.359], [2.26, 6.311, 23.676], [6.85, 2.559, 15.552], [7.336, 6.176, 19.552], [11.037, 1.927, 17.963], [5.796, 2.161, 20.078], [2.135, 8.753, 17.833], [11.1, 7.308, 17.919], [9.26, 3.873, 23.732], [7.861, 4.462, 18.769], [11.006, 6.263, 21.72], [5.177, 9.715, 16.632], [9.259, 2.429, 22.207], [7.664, 9.689, 17.901], [2.258, 3.87, 23.735], [4.002, 1.014, 21.721], [3.902, 2.477, 18.072], [4.009, 6.265, 21.721], [11.005, 1.014, 21.722], [5.842, 8.708, 18.15], [5.759, 9.12, 23.728], [7.506, 1.014, 21.721], [11.023, 0.702, 16.116], [9.445, 9.739, 15.896], [2.256, 1.061, 23.68], [7.511, 6.264, 21.718], [7.512, 3.543, 21.918], [4.008, 10.267, 23.306], [10.789, 9.773, 17.966], [0.432, 1.625, 13.046], [7.198, 10.75, 15.78], [2.413, 8.032, 15.919], [10.038, 8.647, 13.745], [9.199, 3.524, 16.398], [10.905, 4.89, 15.293], [9.245, 6.999, 19.926], [5.964, 3.509, 17.626], [0.868, 2.462, 15.072], [2.334, 10.551, 16.695], [7.34, 6.06, 14.571], [5.573, 10.461, 14.14], [9.525, 10.481, 12.137], [3.792, 6.114, 15.486], [1.111, 10.419, 14.309], [9.312, 2.135, 20.102], [5.595, 10.214, 19.449], [3.445, 9.792, 14.928], [5.784, 5.239, 16.075]]}, "notes_on_the_results": {"known_limit": "Where our DFT code holds a lanthanide's 4f shell in the core, it uses pslibrary's PAW files with an added f projector. That projector was set by agreement with VASP, so a repeat in VASP isn't wholly independent. "}, "run_times": ["melt and quench of 2 cells with the learned potential PET-MAD, 64 runs (164 atoms): 2,513 to 6,662 s each on 4 vCPUs (AMD EPYC, Intel Xeon).", "r²SCAN relaxation in our DFT code, 128 runs (164 atoms): 166 to 1,082 s each on 16 vCPUs (AMD EPYC, Intel Xeon).", "HSE06 single point in our DFT code, 4 runs (164 atoms): 564 to 1,004 s each on 16 vCPUs (AMD EPYC, Intel Xeon)."]}